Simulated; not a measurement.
{"formula": "Ca2MgBr6", "space_group": "C2/m", "property": "one free layer's structure and bands, and the energy to peel it off the crystal", "method": {"name": "r²SCAN+rVV10, with HSE06 for the gap that is marked so", "program": "dft", "known_error": "In our tests its exfoliation energies lay within the wide scatter of measurements for three crystals and 35% under the one measurement for a fourth, the gaps of 11 monolayers were on average a fifth narrower than tunnelling spectra give on a substrate (which itself narrows them), and the ionisation energies of three dichalcogenides were within 0.15 eV of the usual values on a substrate, so that with the narrow gaps their affinities came out 0.4 to 0.6 eV too large, while wide-gap BN's ionisation energy was 1.5 eV too small. Those tests were all without HSE06."}, "notes": ["Here k is in the reciprocal vectors of the layer's cell.", "The layer's values leave out spin–orbit coupling.", "The shortest contact between the crystal's layers is Br–Br.", "The layer was relaxed with about 14 Å of vacuum between its images, keeping its symmetry, and wasn't tested for distortions or unstable vibrations. Its cell is converged to about 0.3% by its stress, with any steps made between relaxations in fixed cells.", "The space group and the ground state are the bulk crystal's, as are the sizes of the errors in the later notes, though their warnings about the method hold for the layer too.", "The remaining notes are on the crystal's structure and ground state.", "The gap of a halide in r²SCAN+rVV10 is typically 25 to 35% too narrow, by our tests."], "caution": "Some of these results are doubtful; see the notes after them.", "structure": {"free_layer": {"layer_group_in_its_standard_setting": "c2/m11", "cell": {"a": 4.075, "b": 10.849, "gamma": 100.82}, "columns": ["element", "x", "y", "height_Å"], "atoms": [["Ca", 0.6639, 0.3278, -0.031], ["Ca", 0.3361, 0.6722, 0.031], ["Mg", 0.0, 0.0, 0.0], ["Br", 0.2237, 0.4474, -1.609], ["Br", 0.897, 0.794, -1.522], ["Br", 0.5482, 0.0964, -1.509], ["Br", 0.4518, 0.9035, 1.509], ["Br", 0.103, 0.206, 1.522], ["Br", 0.7763, 0.5526, 1.609]], "relaxed_in": "r²SCAN+rVV10"}, "bulk_crystal": {"cell": {"a": 14.45, "b": 4.075, "c": 9.505, "beta": 102.19}, "sites": [["Ca", "4i", 0.3335, 0, 0.6744], ["Mg", "2a", 0, 0, 0], ["Br", "4i", 0.0233, 0, 0.2865], ["Br", "4i", 0.3094, 0, 0.3641], ["Br", "4i", 0.3716, 0, 0.9837]], "relaxed_in": "r²SCAN+rVV10", "starting_structure": "a calculated one from the Alexandria database"}}, "values": {"exfoliation_energy_meV_per_Å2": 10.2, "exfoliation_energy_meV_per_atom": 49, "exfoliation_energy_from_a_better_stacking_meV_per_Å2": 10.5, "layer_band_gap_eV": 5.45, "layer_gap_is_direct": null, "layer_least_direct_gap_eV": 5.48, "layer_least_direct_gap_at": "a point near k = (0, 0.12)", "layer_band_gap_hse06_eV": 6.06, "layer_ionisation_energy_eV": 7.88, "layer_electron_affinity_eV": 2.43, "layer_magnetic_order": "none", "layer_thickness_between_outermost_nuclei_Å": 3.22, "layer_strain_when_freed_percent": 0.0, "layer_spacing_in_the_crystal_Å": 6.3, "shortest_contact_between_layers_Å": 3.9}, "ground_state": {"method": "r²SCAN+rVV10", "program": "dft", "energy_above_hull_meV_per_atom": 16, "magnetic_order": "none"}, "notes_on_the_results": {"notes": ["By an estimate from runs of rigid layers, the crystal would gain 0.3 meV/Å² by sliding its layers to another stacking.", "The layer's gap comes out indirect, with its valence top at Γ and its conduction bottom at k = (0, 0.5), but by under 0.1 eV, too little for the method to settle.", "In HSE06, by the DFT code, at the same positions and without spin–orbit coupling, the layer's gap is 6.06 eV, direct or nearly so. The crystal's gap in HSE06 is 5.39 eV."]}, "run_times": {"this_property": ["r²SCAN+rVV10 single point, 6 runs (9 atoms): from 9 s to 18 s (both of those: 90 k-points) on 4 vCPUs, summing to 69 s.", "r²SCAN+rVV10 single point, 5 runs (9 atoms, 90 k-points): 3 to 12 s each on 16 vCPUs, summing to 29 s.", "r²SCAN+rVV10 relaxation in a fixed cell, 3 runs (9 atoms, 18 k-points, cell with vacuum, 4 steps): 7 to 8 s each on 16 vCPUs (AMD EPYC), summing to 22 s.", "r²SCAN+rVV10 single point with band energies, 2 runs (9 atoms, 18 k-points, cell with vacuum): 7 s (bands at 23 k-points) and 10 s (bands at 30 k-points) on 16 vCPUs.", "r²SCAN+rVV10 single point with band energies (9 atoms, 18 k-points, bands at 11 k-points, cell with vacuum): 14 s on 4 vCPUs (AMD EPYC).", "HSE06 single point with band energies (9 atoms, 10 k-points, bands at 5 k-points, cell with vacuum): 12 s on 32 vCPUs (AMD EPYC).", "HSE06 single point with band energies (9 atoms, 25 k-points, bands at 3 k-points): 14 s on 16 vCPUs (Intel Xeon).", "Together these used 34 vCPU-minutes."]}}